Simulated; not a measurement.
{"formula": "LaYCu2O2Se2", "space_group": "P4mm", "property": "Seebeck coefficient against doping and temperature", "of": {"carriers": "electrons"}, "method": {"name": "Boltzmann equation at a constant relaxation time, on r²SCAN's bands with spin–orbit coupling", "program": "The DFT code and BoltzTraP2 26.3.1", "known_error": "In our only tests with gaps over 1 eV in r²SCAN, on three oxides and TiCoSb, whose gaps reach 2.2 eV, it fell short of all 14 measured coefficients, typically by a third. Our checks add no k-points between the lines that a note describes, so a value can occasionally be off by several times what they show, above all where many bands cross near an edge, as in a supercell."}, "notes": ["Each mass is that of one parabolic band with as many electrons and the same conductivity or Seebeck coefficient.", "The values without an axis are for grains of all orientations side by side.", "While one sign of carrier conducts, the coefficient depends on how the relaxation time changes with energy, and not on its length. The second set of values has scattering in proportion to the density of states, which in doped crystals missed measurements by more, nearly always falling short, and sometimes had the wrong sign.", "Doping only moves the Fermi level in the static crystal's bands, which is crude at 10²¹ per cm³. Phonon drag and polarons are left out, and whether the crystal can be so doped or so heated isn't calculated.", "The remaining notes are on the crystal's structure and ground state.", "r²SCAN binds monovalent Cu in oxides too weakly against divalent Cu and the metal, by about 0.1 eV for each Cu atom in our test against measurement. So it makes Cu₂O unstable against CuO and Cu, though the real one is stable.", "r²SCAN puts Cu's and Ag's filled d levels too high, so such a compound's gap is typically 0.6 to 1.1 eV too narrow, and can close."], "structure": {"cell": {"a": 3.966, "c": 8.777}, "sites": [["La", "1a", 0, 0, 0], ["Y", "1b", 0.5, 0.5, 0.2681], ["Cu", "2c", 0.5, 0, 0.6329], ["O", "2c", 0.5, 0, 0.1476], ["Se", "1a", 0, 0, 0.461], ["Se", "1b", 0.5, 0.5, 0.8084]], "relaxed_in": "r²SCAN", "starting_structure": "a calculated one from the Open Quantum Materials Database"}, "values": {"net_doping_per_cm3": [1e+18, 1e+19, 1e+20, 1e+21], "seebeck_coefficient_microvolt_per_K": {"300 K": [-353, -168, -57, -50], "600 K": [-460, -270, -135, -91], "900 K": [-563, -370, -212, -125]}, "seebeck_coefficient_with_scattering_by_density_of_states_microvolt_per_K": {"300 K": [-303, -123, -10, -8], "600 K": [-388, -196, -36, 16], "900 K": [-452, -257, -81, 19]}, "seebeck_coefficient_by_axis_microvolt_per_K": {"a": {"300 K": [-354, -170, -61, -44], "600 K": [-464, -274, -139, -84], "900 K": [-566, -372, -214, -118]}, "c": {"300 K": [-348, -163, -42, -84], "600 K": [-445, -253, -114, -126], "900 K": [-549, -357, -208, -154]}}, "conductivity_over_relaxation_time_1e18_per_ohm_m_s": {"300 K": [0.082, 0.8, 6.5, 35], "600 K": [0.072, 0.71, 5.8, 34], "900 K": [0.057, 0.56, 4.8, 31]}, "conductivity_over_relaxation_time_by_axis_1e18_per_ohm_m_s": {"a": {"300 K": [0.097, 0.95, 8.0, 45], "600 K": [0.087, 0.85, 7.2, 42], "900 K": [0.07, 0.69, 6.0, 38]}, "c": {"300 K": [0.052, 0.5, 3.5, 17], "600 K": [0.043, 0.41, 2.9, 17], "900 K": [0.031, 0.3, 2.5, 16]}}, "undoped_seebeck_coefficient_microvolt_per_K": {"900 K": -531}, "undoped_seebeck_coefficient_with_scattering_by_density_of_states_microvolt_per_K": {"900 K": -901}, "undoped_seebeck_coefficient_by_axis_microvolt_per_K": {"a": {"900 K": -475}, "c": {"900 K": -833}}, "undoped_conductivity_over_relaxation_time_1e18_per_ohm_m_s": {"900 K": 0.00018}, "undoped_conductivity_over_relaxation_time_by_axis_1e18_per_ohm_m_s": {"a": {"900 K": 0.00023}, "c": {"900 K": 8.5e-05}}, "undoped_carriers_of_each_sign_per_cm3": {"900 K": 2400000000000000.0}, "fermi_level_above_the_conduction_band_bottom_eV": {"300 K": [-0.04, 0.03, 0.2, 0.42], "600 K": [-0.14, -0.01, 0.16, 0.4], "900 K": [-0.29, -0.1, 0.1, 0.36]}, "conductivity_mass_in_electron_masses": {"300 K": [0.34, 0.35, 0.44, 0.8], "600 K": [0.39, 0.4, 0.49, 0.83], "900 K": [0.49, 0.5, 0.58, 0.92]}, "seebeck_mass_in_electron_masses": {"300 K": [0.33, 0.34, 0.42, 1.7], "600 K": [0.39, 0.4, 0.57, 1.6], "900 K": [0.57, 0.59, 0.77, 1.6]}, "highest_power_factor_over_relaxation_time_1e10_W_per_m_K2_s": {"300 K": 8.9, "600 K": 28, "900 K": 48}, "doping_at_that_power_factor_per_cm3": {"300 K": 9e+20, "600 K": 1e+21, "900 K": 1e+21}, "seebeck_coefficient_at_that_power_factor_microvolt_per_K": {"300 K": -52, "600 K": -91, "900 K": -125}, "with_a_coefficient_of_at_least_100_microvolt_per_K": {"highest_power_factor_over_relaxation_time_1e10_W_per_m_K2_s": {"300 K": 2.4, "600 K": 26}, "doping_at_that_power_factor_per_cm3": {"300 K": 2e+19, "600 K": 7e+20}, "seebeck_coefficient_at_that_power_factor_microvolt_per_K": {"300 K": -132, "600 K": -100}}, "gap_of_these_bands_eV": 1.66}, "ground_state": {"method": "r²SCAN", "program": "dft", "energy_above_hull_meV_per_atom": 19, "magnetic_order": "none"}, "notes_on_the_results": {"notes": ["The bands have a gap of 1.66 eV, against a gap of 1.72 eV without spin–orbit coupling. r²SCAN puts empty f bands too low and filled ones too high, so these results would be unreliable if the narrow f bands of La lay near a band edge, which this calculation doesn't tell.", "Within 0.3 eV of their bottom, the conduction bands have minima at Γ (one valley) and at Γ (one valley, 0.28 eV higher).", "The sums count the calculated bands' states within 1.2 eV of the band edges, with BoltzTraP2's limit on the Fermi function's argument (fd._FD_XMAX) set to 60. For the second set, our script finds the mean squared velocity at each energy in bins of 0.005 meV, on up to eight randomly shifted k-meshes.", "BoltzTraP2 interpolated the bands from 342 k-points that symmetry leaves distinct, and misses further points near the edges by about 1 meV. The crystal's lattice planes lie up to 8.8 Å apart, so each k-point near a band edge was put on a line of 12 across the zone, at right angles to those planes. As a check, the sums were repeated with lines of half as many, and with a Fourier series that is smoother from one line to the next, each time with other random shifts. That changes the given tables of Seebeck coefficients and conductivities by 1% or less, with a coefficient's size taken as at least 86 μV/K and at most 500.", "The undoped values hang on the gap, and the coefficient above all on the assumption that electrons and holes have the same relaxation time. At 900 K they hold only for a perfect crystal, since a real one's defects can outnumber so few carriers. At 300 and 600 K so few carriers cross the gap that they aren't given.", "The highest power factor is sought among the dopings of 10¹⁷ to 10²¹ per cm³ that give the coefficient the carriers' own sign, and leave the Fermi level within 0.5 eV of the gap. At 600 and 900 K it is still rising at one of those limits. At 300 and 600 K its coefficient is under 100 μV/K in size, so the carriers' own conduction of heat would leave a poor thermoelectric."]}, "run_times": {"this_property": ["r²SCAN+SOC single point with band energies, 3 runs (8 atoms, 64 k-points): from 11 s (bands at 46 k-points) to 16 s (bands at 60 k-points) on 16 vCPUs (AMD EPYC), summing to 41 s.", "r²SCAN+SOC single point with band energies (8 atoms, 64 k-points, bands at 226 k-points): 4.7 min on 4 vCPUs (Intel Xeon).", "BoltzTraP2, band interpolation and Boltzmann transport, 3 runs (8 atoms, 14 bands): from 14 s (342 irreducible k-points) to 17 s (235 irreducible k-points) on 4 vCPUs (AMD EPYC), summing to 48 s.", "BoltzTraP2, band interpolation and search for valleys (8 atoms, 14 bands, 122 irreducible k-points): 5 s on 4 vCPUs (AMD EPYC).", "Together these used 33 vCPU-minutes."]}}